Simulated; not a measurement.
{"property": "core-level binding energies and their shifts (XPS)", "surface": "bare TiN(100)", "species": "MoOCl4 (tetrachlorooxomolybdenum), adsorbed whole. Its O is bonded to 1 Ti of the surface; 3 of its Cl are each bonded to 1 Ti of the surface; its Mo is bonded to 1 N of the surface.", "structure_from": "r²SCAN+rVV10 in our DFT code relaxed it, after a search with a learned potential. It's the lowest structure found in which the adsorbate stays whole, and its reactions, which may lead lower, weren't searched for. In that functional it lies at -6.11 eV from the clean slab and the free adsorbate.", "series": ["Core levels after adsorption of compounds of Mo on bare TiN(100), changing the ligands", "Core levels after adsorption of MoOCl4 on the bare (100) faces of cubic nitrides and carbides, changing the compound", "Core levels after adsorption of MoOCl4 on the metals, nitrides and oxides that meet in selective deposition, changing the surface"], "slab": "The slab was cut from the bulk crystal, with 4 atomic layers. The lowest 2 are held at the bulk's places. Here its cell has 52 Ti, 52 N, Mo, O and 4 Cl in all, on 1.16 nm², which makes 0.86 of the added species per nm².", "definition": "A binding energy is the energy that takes one electron out of that atom's core shell, with the other electrons relaxed and the nuclei held, as in the main line of an X-ray photoelectron spectrum (XPS). It counts from the Fermi level. For a shift from a gas, the clean face's work function is added. A shift is this line less the other, so that a positive one is a higher binding energy. Its initial-state part is the change in the depth of the shell's Kohn–Sham level without a hole, and its final-state part is the rest, which is negative where the hole is better screened. Satellites, multiplets and vibrations are left out.", "method": "Plane-wave PAW DFT in VASP 6.6.1, in r²SCAN, RPBE and PBEsol, all on that one structure, with a cutoff of 450 eV, real-space projectors, Gaussian smearing of 0.15 eV, a Γ-centred 3×3 mesh, and the Coulomb kernel cut off across the vacuum. The PAW files are Ti_sv, N_GW, Mo_sv, O and Cl_GW. Each energy is the difference of two self-consistent total energies, with and without the hole (ΔSCF). The hole is spherical and has no spin, and the rest of the core is frozen. The runs are spin-polarised, with a free moment. The electron goes to the Fermi level. Our own classical correction, for a charge and its mirror image with the calculated dipole, takes out the repulsion of the hole's periodic images. Where a run lost the species' moment, it was started again with a moment held at first and then freed, and the lower state is used, unless that start failed or strongly magnetised the slab. Charges are Bader's, from critic2, and count the hole's own. They're only a rough guide to a shift, since a hole makes its atom's basin swell, and the border between two atoms of one element moves easily. So a species' gain of Bader electrons overstates what the hole draws from the slab, most of all where its atom is bonded to the surface. A bond here is a distance within about 0.4 Å of the sum of two covalent radii.", "scale": "The calculation gives only differences, so each functional is made to match one measured line of each element, which no shift depends on: Mo 3d5/2 at 227.9 eV from the Fermi level in molybdenum (as given by the X-Ray Data Booklet); Cl 2p3/2 at 207.39 eV in HCl gas (as given by Beach, 1985); O 1s at 539.9 eV in H2O gas (as given by Ozaki et al., 2016); Ti 2p3/2 at 453.8 eV from the Fermi level in titanium (as given by the X-Ray Data Booklet); N 1s at 405.52 eV in NH3 gas (as given by Jana and Herbert, 2023).", "known_errors": "Our lab check was on faces of metals, clean and with atoms or small molecules. r²SCAN missed 19 measured shifts of the substrate's own top atoms by 0.07 eV on average, or 20% of their mean size (RPBE by 0.06 eV and PBEsol by 0.06 eV), and by 0.1 at most, and had the right sign in 15 of the 15 of 0.2 eV or more. It missed 34 binding energies by 0.20 eV on average, or 0.05% (RPBE by 0.26 eV and PBEsol by 0.27 eV), and by 0.7 at most. In a change of those from one species or surface to another it missed by 0.29 eV, or 23% of the changes' mean size. That met our own marks. It had no case like this one, with such a species on this sort of substrate, so these values' errors may be larger. A transition metal's own line in a compound is less sure: r²SCAN missed 6 measured shifts of Ti, Cr, Fe and Co between gases by 0.45 eV on average, or 18% (HSE06 by 0.30 eV). The scale of Mo and Ti is set in a metallic crystal, and carries over to other materials less well. On such scales r²SCAN's binding energies of gases were off from measurements by -0.1 to +0.1 eV for Sn, -1.2 to -0.3 eV for Ti, -1.1 to -0.3 eV for Cr, +0.3 to +0.4 eV for Fe and +0.2 to +0.9 eV for Co (at most 0.3%), and no other element was tested. A distance between such a line and another element's has that error too, and shifts between like compounds should be surer. On the molecules by which we chose the PAW files, r²SCAN's shifts differed on average from those of all-electron PySCF, whose whole core relaxes, by 0.17 eV for Mo (3%; 4 molecules; 0.04 eV in the final-state part alone), 0.09 eV for Cl (3%; 7 molecules; 0.03 eV in the final-state part alone), 0.03 eV for O (2%; 8 molecules; 0.05 eV in the final-state part alone), 0.09 eV for Ti (3%; 3 molecules; 0.10 eV in the final-state part alone) and 0.04 eV for N (1%; 8 molecules; 0.02 eV in the final-state part alone). In tests on Al, Cu or Ru, a line moved by 0.02 eV on average and 0.07 at most with the holes twice as far apart, at the same coverage (6 holes, in PBEsol); by 0.01 eV on average and 0.02 at most with a finer k-mesh (6 holes, in PBEsol); by 0.04 eV on average and 0.14 at most with a cutoff of 600 eV and exact projectors (6 holes, in r²SCAN). At the top of a tall species the holes' distance moved one by 0.11 eV. No thicker slab of a metal was tested. No shift of a surface species from a free molecule was checked against measurements, and such a one also has the error of the face's vacuum level. The lines are for this coverage, and include the field of the species in the other cells. In three PBEsol tests outside metals, a quarter of the coverage moved a line by 0.14 to 0.37 eV, or 14 to 27% of the species' change to the vacuum level. A line also depends on its structure: bonds 0.02 Å shorter moved one molecule's Hf 4f by 0.22 eV.", "doubts_on_the_structure": ["It counts as whole, but has 1 Mo–O bond stretched by over 18%, and so has gone part of the way to a reaction."], "substrate": {"about": "Its own lines are of a hole in a supercell of 128 atoms of the bulk crystal, at the slab's calculated lattice. The scales' crystals have lattices of their own, so even a pure metal's line can differ a little from the one that sets its scale.", "binding_energy_eV": {"Ti 2p3/2": {"r²SCAN": 454.73, "RPBE": 454.75, "PBEsol": 454.76}, "N 1s": {"r²SCAN": 397.22, "RPBE": 397.22, "PBEsol": 397.43}}, "clean_face's_work_function_eV": {"r²SCAN": 2.71, "RPBE": 2.63, "PBEsol": 2.91}, "work_function_with_the_species_in_r²SCAN_eV": 5.2}, "lines": [{"line": "Mo 3d5/2", "atom": "Mo1", "which_is": "Mo in MoOCl4, bonded to O and 4 Cl, and to N of the surface", "atoms_like_it_with_itself": 1, "bond_lengths_ang": {"O": [2.0], "Cl": [2.33, 2.45, 2.45, 2.5], "surface N": [2.21]}, "height_over_the_clean_face's_outermost_heavy_atom_ang": 2.2, "doubt": "The atom has a moment, so its measured line is split by the hole's spin, and this is only about the mean of those parts.", "binding_energy_eV": {"r²SCAN": 228.74, "RPBE": 228.68, "PBEsol": 228.68}, "shifts": [{"from": "free MoOCl4's Mo bonded to O and 4 Cl", "eV": {"r²SCAN": -8.63, "RPBE": -8.25, "PBEsol": -7.94}, "initial-state_part_in_r²SCAN_eV": -5.5, "final-state_part_in_r²SCAN_eV": -3.13}], "in_r²SCAN": {"bader_charge_without_and_with_the_hole_e": [1.74, 1.41], "species'_gain_of_bader_electrons_with_the_hole": 1.08, "moment_without_and_with_the_hole_muB": [1.74, 1.57], "correction_for_the_hole's_images_already_included_eV": 0.0}}, {"line": "Cl 2p3/2", "atom": "Cl2", "which_is": "Cl in MoOCl4, bonded to Mo, and to Ti of the surface", "atoms_like_it_with_itself": 3, "bond_lengths_ang": {"Mo": [2.45], "surface Ti": [2.42]}, "height_over_the_clean_face's_outermost_heavy_atom_ang": 2.4, "binding_energy_eV": {"r²SCAN": 198.75, "RPBE": 198.78, "PBEsol": 198.81}, "shifts": [{"from": "free MoOCl4's Cl bonded to Mo", "eV": {"r²SCAN": -4.33, "RPBE": -4.27, "PBEsol": -4.1}, "initial-state_part_in_r²SCAN_eV": -2.46, "final-state_part_in_r²SCAN_eV": -1.87}], "in_r²SCAN": {"bader_charge_without_and_with_the_hole_e": [-0.62, -0.02], "species'_gain_of_bader_electrons_with_the_hole": 0.62, "range_of_the_like_atoms'_initial-state_shifts_from_this_one_eV": [-0.18, 0.0], "correction_for_the_hole's_images_already_included_eV": -0.02}}, {"line": "O 1s", "atom": "O3", "which_is": "O in MoOCl4, bonded to Mo, and to Ti of the surface", "atoms_like_it_with_itself": 1, "bond_lengths_ang": {"Mo": [2.0], "surface Ti": [1.75]}, "height_over_the_clean_face's_outermost_heavy_atom_ang": 2.0, "binding_energy_eV": {"r²SCAN": 529.46, "RPBE": 529.5, "PBEsol": 529.68}, "shifts": [{"from": "free MoOCl4's O bonded to Mo", "eV": {"r²SCAN": -6.95, "RPBE": -6.8, "PBEsol": -6.53}, "initial-state_part_in_r²SCAN_eV": -4.66, "final-state_part_in_r²SCAN_eV": -2.29}], "in_r²SCAN": {"bader_charge_without_and_with_the_hole_e": [-1.01, -0.7], "species'_gain_of_bader_electrons_with_the_hole": 0.79, "correction_for_the_hole's_images_already_included_eV": 0.0}}, {"line": "Cl 2p3/2", "atom": "Cl4", "which_is": "Cl in MoOCl4, bonded to Mo", "atoms_like_it_with_itself": 1, "bond_lengths_ang": {"Mo": [2.33]}, "height_over_the_clean_face's_outermost_heavy_atom_ang": 4.6, "doubt": "The hole draws much of an electron from the slab, although it lies over 4 Å above the surface. That state may be weak in a spectrum, whose main line would then lie higher.", "binding_energy_eV": {"r²SCAN": 197.28, "RPBE": 197.43, "PBEsol": 197.49}, "shifts": [{"from": "free MoOCl4's Cl bonded to Mo", "eV": {"r²SCAN": -5.8, "RPBE": -5.62, "PBEsol": -5.42}, "initial-state_part_in_r²SCAN_eV": -3.98, "final-state_part_in_r²SCAN_eV": -1.82}], "in_r²SCAN": {"bader_charge_without_and_with_the_hole_e": [-0.54, 0.03], "species'_gain_of_bader_electrons_with_the_hole": 0.79, "correction_for_the_hole's_images_already_included_eV": -0.14}}, {"line": "Ti 2p3/2", "atom": "Ti5", "which_is": "surface Ti bonded to 5 N, and to Cl of the species", "atoms_like_it_with_itself": 3, "bond_lengths_ang": {"N": [2.1, 2.13, 2.13, 2.14, 2.16], "species Cl": [2.42]}, "height_over_the_clean_face's_outermost_heavy_atom_ang": 0.0, "binding_energy_eV": {"r²SCAN": null, "RPBE": null, "PBEsol": null}}, {"line": "N 1s", "atom": "N6", "which_is": "surface N bonded to 5 Ti, and to Mo of the species", "atoms_like_it_with_itself": 1, "bond_lengths_ang": {"Ti": [2.06, 2.16, 2.16, 2.18, 2.18], "species Mo": [2.21]}, "height_over_the_clean_face's_outermost_heavy_atom_ang": 0.0, "binding_energy_eV": {"r²SCAN": 397.28, "RPBE": 397.35, "PBEsol": 397.6}, "shifts": [{"from": "the substrate's own line", "eV": {"r²SCAN": 0.06, "RPBE": 0.13, "PBEsol": 0.16}, "initial-state_part_in_r²SCAN_eV": 0.17, "final-state_part_in_r²SCAN_eV": -0.11}], "in_r²SCAN": {"bader_charge_without_and_with_the_hole_e": [-1.78, -1.5], "correction_for_the_hole's_images_already_included_eV": 0.0}}, {"line": "Ti 2p3/2", "atom": "Ti7", "which_is": "surface Ti bonded to 5 N, and to O of the species", "atoms_like_it_with_itself": 1, "bond_lengths_ang": {"N": [2.08, 2.16, 2.16, 2.18, 2.4], "species O": [1.75]}, "height_over_the_clean_face's_outermost_heavy_atom_ang": 0.3, "binding_energy_eV": {"r²SCAN": null, "RPBE": null, "PBEsol": null}}], "agreement_of_the_functionals": {"shifts_whose_sign_they_agree_on": 4, "shifts_whose_sign_they_disagree_on": 0, "other_shifts_within_0.1_eV_of_zero_in_one_or_more": 1, "their_mean_span": "0.36 eV, or 7% of the shifts' mean size"}, "clean_face's_top_atoms'_binding_energies_in_r²SCAN_eV": ["N bonded to 5 Ti, 0.0 Å deep: 396.83", "Ti bonded to 5 N, 0.2 Å deep: 454.80", "N bonded to 6 Ti, 2.2 Å deep: 397.44", "Ti bonded to 6 N, 2.2 Å deep: 454.55"], "structure": {"about": "In Å, with z along the outward normal. The atoms with lines are numbered, and the rest of the species and the slab's nearest atoms follow.", "cell_ang": [[10.77, 0.0, 0.0], [0.0, 10.77, 0.0], [0.0, 0.0, 21.0]], "atoms": ["Mo1 0.00 0.00 0.00", "Cl2 -2.40 -0.49 0.16", "O3 -0.39 1.95 -0.24", "Cl4 -0.04 0.19 2.32", "Ti5 2.12 0.38 -2.24", "N6 0.00 -0.02 -2.21", "Ti7 -0.42 2.11 -1.99", "Cl 2.40 0.47 0.16", "Cl 0.49 -2.44 0.20", "Ti 0.01 -0.03 -4.28", "N -0.83 4.13 -2.29", "N 4.18 0.80 -2.33", "N 2.07 0.38 -4.37", "N 2.51 -1.70 -2.32", "N 1.68 2.48 -2.33", "Ti -2.11 -0.46 -2.24", "N -2.50 1.64 -2.33", "Ti 0.43 -2.16 -2.22", "N -0.41 2.04 -4.39", "Ti 4.57 -1.28 -2.42", "Ti -2.91 3.70 -2.41", "Ti 3.75 2.88 -2.41", "Ti 1.26 4.53 -2.41", "Ti 4.13 0.80 -4.43", "Ti 2.46 -1.67 -4.42", "Ti 1.63 2.42 -4.42", "N -2.06 -0.44 -4.37", "N 0.42 -2.10 -4.36", "N -1.66 -2.54 -2.32", "N 6.60 -0.87 -2.33", "N 0.84 6.56 -2.32", "Ti -0.82 4.08 -4.43", "Ti -2.43 1.61 -4.42"]}, "run_times": ["the ground state of a slab in VASP, in PBEsol and then RPBE and then r²SCAN (110 atoms): 7,141 s on 16 vCPUs (AMD EPYC).", "the ground state of a slab in VASP, in r²SCAN and then RPBE and then PBEsol (110 atoms): 9,048 s on 16 vCPUs (AMD EPYC).", "a core hole of a slab in VASP, in PBEsol and then RPBE and then r²SCAN, 7 runs (110 atoms): 7,011 to 10,056 s each on 16 vCPUs (AMD EPYC, Intel Xeon).", "a core hole of a slab in VASP, in r²SCAN and then RPBE and then PBEsol (110 atoms): 6,839 s on 16 vCPUs (Intel Xeon)."]}